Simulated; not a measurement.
{"formula": "SbAs3Te6", "space_group": "P2_1/m", "property": "relaxed structure and formation energy", "method": {"name": "r²SCAN+rVV10", "program": "dft", "known_error": "On crystals of molecules or chains in our tests, it missed measured formation enthalpies by 0.07 eV per atom and volumes by 3% on average. Its competing phases and elements may have used any of our builds. Put on one zero, their energies agreed within 0.13 meV per atom in nine of ten, but about one magnetic run in fifty ended in another state."}, "notes": ["The values with spin–orbit coupling rest on a further run, with no atom moved. All the others leave it out.", "The hull is built from a list of measured and predicted phases of these elements, in the same method. Most of those were relaxed by a learned potential and then loosely by DFT, which in a few left the potential's cell as it was.", "A label such as As1 counts that element's sites, in the structure's order.", "The formation energy is relative to rhombohedral Sb, grey As and trigonal Te.", "Our list of phases has no other structure of this formula, so none was compared.", "Without spin–orbit coupling, a narrow gap in r²SCAN+rVV10 of a compound of Sb, Te, Hg or Tl can be too wide as well as too narrow."], "caution": "Some of these results are doubtful; see the notes after them.", "values": {"formation_energy_eV_per_atom": -0.006, "energy_above_hull_meV_per_atom": 31, "cohesive_energy_eV_per_atom": 2.71, "band_gap_eV": 0.43, "gap_is_direct": false, "least_direct_gap_eV": 0.54, "density_g_per_cm3": 5.9, "volume_Å3_per_atom": 31.3, "magnetic_order": "none", "formation_energy_with_spin_orbit_eV_per_atom": -0.002, "band_gap_with_spin_orbit_eV": 0.36, "least_direct_gap_with_spin_orbit_eV": 0.39, "dimensions_of_bonding": 1, "is_polar": false, "nearest_neighbours_Å": {"As–Te": 2.62, "Sb–Te": 2.89}, "neighbours": {"Sb": "6 Te (3 at 2.89 to 2.90 and 3 at 3.33 to 3.41 Å)", "As1": "6 Te at 2.78 to 2.95 Å", "As2": "5 Te (1 at 2.63, 2 at 2.82 and 2 at 3.06 Å)", "As3": "3 Te (1 at 2.62 and 2 at 2.72 Å)", "Te1": "3 Sb (2 at 2.90 and 1 at 3.41 Å, the nearest two 89° apart)", "Te2 and Te6": "3 As at 2.62 to 2.95 Å", "Te3": "2 As at 2.82 Å and 1 Sb at 2.89 Å", "Te4": "3 As (1 at 2.78 and 2 at 2.86 Å)", "Te5": "3 As (1 at 2.63 and 2 at 3.06 Å) and 2 Sb at 3.33 Å"}, "lowest_mixture_of_other_formulas": [{"formula": "As2Te3", "space_group": "C2/m", "share_of_atoms": 0.75, "formation_energy_eV_per_atom": -0.007, "structure_is_from": "the Materials Project"}, {"formula": "Sb2Te3", "space_group": "R-3m", "share_of_atoms": 0.25, "formation_energy_eV_per_atom": -0.128, "structure_is_from": "the Materials Project"}], "energy_above_that_mixture_meV_per_atom": 31}, "structure": {"cell": {"a": 12.136, "b": 4.08, "c": 13.205, "beta": 106.78}, "sites": [["Sb", "2e", 0.1647, 0.25, 0.4679], ["As", "2e", 0.363, 0.25, 0.9466], ["As", "2e", 0.583, 0.25, 0.6301], ["As", "2e", 0.9167, 0.25, 0.1557], ["Te", "2e", -0.0016, 0.25, 0.6368], ["Te", "2e", 0.1361, 0.25, 0.9863], ["Te", "2e", 0.2552, 0.25, 0.2878], ["Te", "2e", 0.5699, 0.25, 0.8961], ["Te", "2e", 0.612, 0.25, 0.4407], ["Te", "2e", 0.7276, 0.25, 0.214]], "relaxed_in": "r²SCAN+rVV10", "before_relaxation": {"source": "a calculated one from the Alexandria database", "space_group": "P2_1/m", "cell": {"a": 11.959, "b": 4.131, "c": 13.773, "beta": 104.96}, "sites": [["Sb", "2e", 0.1595, 0.25, 0.4598], ["As", "2e", 0.364, 0.25, 0.9438], ["As", "2e", 0.5782, 0.25, 0.6291], ["As", "2e", 0.9141, 0.25, 0.1648], ["Te", "2e", 0.0072, 0.25, 0.6378], ["Te", "2e", 0.1278, 0.25, 0.972], ["Te", "2e", 0.2625, 0.25, 0.2879], ["Te", "2e", 0.5834, 0.25, 0.9061], ["Te", "2e", 0.6204, 0.25, 0.4492], ["Te", "2e", 0.7129, 0.25, 0.211]]}}, "notes_on_the_results": {"notes": ["DFT reaches this structure both by itself and after a learned potential has taken the relaxation's first steps. No distortion of lower symmetry was looked for, except any that an order of spins or orbitals brings, so the crystal may be unstable against one.", "With a gap as narrow as this crystal's, r²SCAN+rVV10 can put the wrong valley lowest, as it does in Ge.", "Through their 2 to 3 As, Te2 to Te6 each share edges with 1 to 3 Te, and corners with 5 to 9 Te (Te–As–Te 84 to 177°). That count leaves out Sb.", "The strongest bonds, judged by their lengths, form chains, and the shortest contact between those is As–Te at 3.33 Å.", "No moments survive from a start with parallel spins.", "The band gap is indirect, from a point near k = (0.49, 0.15, −0.43) to a point near k = (0.07, 0, −0.28). The least direct gap lies at a point near k = (0.05, 0, 0.25). Here k is in the reciprocal axes of the conventional cell.", "Spin–orbit coupling changes the gap by at most a third, and on average narrows the direct gaps by under a third of the least one, so the bands are taken not to be inverted by it. Its band edges weren't searched for again with spin–orbit coupling, so its gap with that may be too wide."]}, "run_times": {"relaxation_and_ground_state": ["The learned potential PET-MAD, first guess at the structure, which DFT may not use (20 atoms): 12 s on 4 vCPUs (AMD EPYC).", "r²SCAN+rVV10 single point, 2 runs (20 atoms, 18 k-points, spin-polarised): 12 to 13 s each on 16 vCPUs (AMD EPYC).", "r²SCAN+rVV10 single point (20 atoms, 20 k-points): 24 s on 4 vCPUs (AMD EPYC).", "r²SCAN+rVV10 relaxation, 4 runs (20 atoms): from 18 s (18 k-points, 6 steps) to 41 s (60 k-points, 6 steps) on 16 vCPUs, summing to 1.9 min.", "r²SCAN+rVV10 single point with band energies, 4 runs (20 atoms, 42 k-points): from 12 s (bands at 10 k-points) to 27 s (bands at 81 k-points) on 16 vCPUs (AMD EPYC), summing to 77 s.", "r²SCAN+rVV10+SOC single point with band energies (20 atoms, 20 k-points, bands at 15 k-points): 38 s on 16 vCPUs (AMD EPYC).", "Together these used 70 vCPU-minutes."]}}